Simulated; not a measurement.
{"film": "amorphous In–Zn oxide (In:Zn = 1:3)", "defect": "an oxygen vacancy", "method": "Plane-wave PAW DFT in VASP 6.6.1, with the potentials In_d, Ga_d_GW, Zn, O and H, at 450 eV, in a periodic amorphous cell of about 72 metal atoms, made self-consistent at the one k-point (¼, ¼, ¼). Each run begins with a rough one in PBEsol, which in a charged cell gives a BRMIX warning, as it starts from neutral atoms. Every run is a single point at a structure that r²SCAN relaxed in our DFT code, in a cell that a learned potential had quenched. A defect's structure is a minimum from a search about one site. It needn't be the lowest there, nor its charge the stable one. The cell has one defect for about 100 O, and a uniform background cancels any charge. Its O are matched to the perfect film's by the least movement, which also names any vacant site, and a distance from the defect is from the nearest of that site and its H. r²SCAN and LAK are meta-GGAs, and HSE06 is a screened hybrid. A quadrupole coupling, as NMR sees it, is C_Q = eQV_zz/h, where V_zz is the largest principal value in size of the electric field gradient at the nucleus, with the atoms at rest and no spin. η is that tensor's asymmetry, from 0 to 1, and near 1 the sign of C_Q means little. Q is 2.85783 for ²H, −25.58 for ¹⁷O, 772 for ¹¹⁵In, 107 for ⁷¹Ga and 122 for ⁶⁷Zn, in mb (Pyykkö, Mol. Phys. 116, 1328, 2018), the last good to 8%. The cores are frozen, so their polarisation is left out. The atoms described are any H, any hydroxyl's O, the nearest metal to any H on metal and, where electrons are trapped, the nearby metal or pair of metals whose spheres gain most s electrons in r²SCAN. Beside an H, those must also match the metals that hold the electrons in our DFT code. If that leaves no O or no metal, the most changed one is added, which is that within 4 Å whose 1s level the defect moves most, up or down. In, Ga and Zn count as bonded to O within 2.65, 2.35 and 2.5 Å, and to H within 2.45, 2.2 and 2.25, and H to O within 1.3.", "film's_making": "The film is modelled by 7 cubic, periodic and stoichiometric cells of 153 atoms, with no surface and no hydrogen of their own. A learned potential cooled each from a melt, at 30 K/ps from 1,900 to 700 K, at no pressure. Most compositions were cooled more slowly, but those like this one then tend to crystallise. 3 more of this film's cells were dropped for beginning to crystallise. r²SCAN relaxed the cells to zero pressure, though a cube keeps a shear stress of about 1 GPa, and aged them: it put a vacancy (neutral, and +2) or a proton at each O, or a hydride beside each metal atom, relaxed, undid that and relaxed again, and kept any form that was over 0.04 eV lower with no O–O or metal–metal bond. A wider search can still find lower ones. A sputtered or ALD film isn't made so, and its structure may differ.", "known_errors": "Against PySCF's r²SCAN with all electrons in 11 small molecules, the gradients at In, Ga and Zn were on average 10 to 12% too small with the usual potentials, and 2 to 4% with semicore ones, which free the next s and p shells. With either they were about 4% too small at O, and 3% too large at H. In four cells of amorphous InGaZnO₄, semicore potentials raised In's by 10%, Ga's by 9% and Zn's by 4%. No value here is corrected for that. In five defects' cells with the usual potentials, a cutoff of 600 eV or four k-points moved an element's in r²SCAN by under 1% on average. No larger cell was tried, and no second code has repeated a film.", "lab_check": "Against seven measured couplings of Zn, Ga and O in crystalline oxides and hydroxides, r²SCAN's median miss was 20%, which misses our bar of 15%, LAK's 20% and HSE06's 18%. r²SCAN's were 20 to 26% too small at three Ga, 43% at the one Zn, and up to 17% too large at three O. With semicore potentials, which we tried afterwards, its median miss was 18%. We found none at In or H, or in a film.", "series": "Quadrupole couplings: oxygen vacancies in amorphous In–Zn oxide (In:Zn = 1:3)", "cell": {"name": "cell 5, site 93, from a later search", "atoms_with_no_defect": "In18 Zn54 O81", "side_Å": 12.4, "film's_density_g/cm³": 6.03}, "charge": "+2", "metals_about_the_vacant_site_in_the_perfect_film": "InZn3", "atoms_within_4_Å_of_the_defect_or_described_below,_by_their_numbers_in_this_cell,_xyz_in_Å": "the vacant site: 0.00 0.00 0.00; O 101: 1.91 0.98 0.08; Zn 69: 1.28 0.80 1.75; Zn 39: 0.53 -1.71 -1.52; Zn 70: -1.60 1.86 0.37; In 0: -1.43 -1.62 1.23; O 80: 0.03 -2.68 0.10; O 86: -2.16 0.42 1.64; O 134: -0.70 -0.88 -2.72; O 122: 1.63 -1.14 2.31; Zn 38: -2.45 -0.33 -1.91; In 16: 1.47 2.39 -1.40; O 123: -0.33 3.10 -0.45; O 129: -2.62 -1.76 -0.49; O 111: -2.62 1.48 -1.24; O 116: 0.34 1.15 3.32; O 72: 2.41 -1.75 -1.92; Zn 52: 1.40 -3.04 1.47; O 76: 0.17 2.18 -2.99; Zn 34: -1.54 1.62 3.09; O 93: -1.10 -1.78 3.25", "about_this_form": ["The film doesn't go back once this defect is undone, so its changes include a lasting rearrangement."], "nuclei": [{"nucleus": "¹⁷O of atom 86", "is": "the most changed O within 4 Å", "neighbours_(and_how_many_O_each_metal_has)": "Zn at 1.99 Å (4 O), Zn at 2.00 Å (4 O), Zn at 2.06 Å (4 O), In at 2.20 Å (4 O)", "from_the_defect_Å": 2.74, "in_the_perfect_film": "Zn at 1.95 Å (4 O), Zn at 1.97 Å (4 O), Zn at 2.01 Å (4 O), In at 2.28 Å (5 O)", "moved_from_there_Å": 0.22, "in_the_perfect_film_in_r²SCAN": {"C_Q_MHz": 3.04, "η": 0.53}, "C_Q_MHz": {"r²SCAN": 4.05, "LAK": 3.86, "HSE06": 4.2}, "η": {"r²SCAN": 0.43, "LAK": 0.47, "HSE06": 0.42}}, {"nucleus": "⁶⁷Zn of atom 69", "is": "the most changed metal within 4 Å", "neighbours": "O at 1.80, 1.86 and 2.05 Å; nearest metal Zn at 3.01 Å", "from_the_defect_Å": 2.32, "in_the_perfect_film": "O at 1.90, 1.99, 2.01 and 2.03 Å; nearest metal In at 3.07 Å", "moved_from_there_Å": 0.35, "in_the_perfect_film_in_r²SCAN": {"C_Q_MHz": -22.3, "η": 0.95}, "C_Q_MHz": {"r²SCAN": 49.6, "LAK": 50.3, "HSE06": -51.0}, "η": {"r²SCAN": 0.93, "LAK": 0.91, "HSE06": 0.99}}], "other_atoms_within_4_Å": {"columns": "the atom (and its neighbours), its distance from the defect in Å, C_Q in MHz in the perfect film in r²SCAN, the same here in r²SCAN, LAK and HSE06, and η here in r²SCAN", "rows": ["O 101 (In2Zn) 2.14 -3.05 3.83 3.63 3.97 0.70", "Zn 39 (3 O, was 4 O) 2.35 18.5 49.8 50.9 50.4 0.17", "Zn 70 (4 O) 2.48 19.9 39.1 39.8 39.4 0.15", "In 0 (4 O, was 5 O) 2.48 -226 442 437 465 0.67", "O 80 (InZn3) 2.69 -1.80 3.23 3.18 3.36 0.18", "O 134 (InZn3) 2.94 2.70 2.61 2.46 2.71 0.64", "O 122 (InZn3) 3.05 0.65 -0.49 -0.34 -0.64 0.45", "Zn 38 (4 O) 3.12 -15.5 -14.7 -14.9 -15.2 0.61", "In 16 (5 O) 3.14 294 210 207 222 0.87", "O 123 (In2Zn2) 3.15 -2.11 1.63 1.52 1.73 0.83", "O 129 (InZn3) 3.19 -3.71 -3.53 -3.33 -3.75 0.89", "O 111 (InZn3) 3.25 -2.54 2.23 2.07 2.37 0.84", "O 116 (InZn3) 3.53 2.48 -2.99 -2.86 -3.05 0.77", "O 72 (Zn4) 3.55 -1.50 2.14 2.07 -2.22 0.99", "Zn 52 (4 O) 3.66 23.9 22.1 22.5 22.7 0.77", "O 76 (In2Zn2) 3.71 2.84 2.23 2.02 2.40 0.93", "Zn 34 (4 O) 3.82 17.2 23.3 23.7 23.9 0.69", "O 93 (In2Zn) 3.86 5.43 5.52 5.15 5.78 0.58"]}, "run_times": ["r²SCAN ground state, with core levels and field gradients, in VASP, 2 runs (152 to 153 atoms): 571 to 674 s each on 16 vCPUs (AMD EPYC, Intel Xeon).", "LAK ground state, with core levels and field gradients, in VASP (152 atoms): 741 s on 16 vCPUs (AMD EPYC).", "HSE06 ground state, with core levels and field gradients, in VASP (152 atoms): 2,400 s on 16 vCPUs (Intel Xeon)."]}